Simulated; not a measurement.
{"formula": "Rb2Cu2TiS4", "space_group": "P4_2/mcm", "property": "relaxed structure and ground state", "method": {"name": "PBEsol", "program": "dft", "in_general": "The crystal is relaxed with density functional theory in a plane-wave PAW code, using PBEsol, a GGA functional, with spin. DFT starts from a learned potential's guess (PET-MAD or PET-OMat) where that lies near the starting structure, and from the starting structure too where the guess goes far. A few collinear magnetic orders are tried wherever a moment survives, and the relaxation keeps the starting symmetry unless such an order lowers it. All this is at 0 K, for perfectly ordered crystals, without zero-point energy, spin–orbit coupling, a Hubbard U or long-range dispersion forces."}, "values": {"volume_Å3_per_atom": 22.2, "density_g_per_cm3": 3.94, "formation_energy_eV_per_atom": -1.09, "band_gap_eV": 1.6, "least_direct_gap_eV": 1.83, "magnetic_order": "none"}, "structure": {"cell": {"a": 5.522, "c": 13.104}, "sites": [["Rb", "4i", 0.2596, 0.2596, 0], ["Cu", "4e", 0, 0.5, 0.25], ["Ti", "2b", 0, 0, 0.25], ["S", "8o", 0.2411, 0.2411, 0.3462]], "relaxed_in": "PBEsol", "starting_structure": "a measured one from the Crystallography Open Database", "before_relaxation": {"space_group": "P4_2/mcm", "cell": {"a": 5.605, "c": 13.154}, "sites": [["Rb", "4i", 0.2631, 0.2631, 0], ["Cu", "4e", 0, 0.5, 0.25], ["Ti", "2b", 0, 0, 0.25], ["S", "8o", 0.2368, 0.2368, 0.348]]}}, "measured": ["Measured at 153 K: a = 5.605 Å and c = 13.154 Å (Huang and Ibers, Inorganic Chemistry, 2001; COD 4319681). The relaxed volume is 3.3% smaller. In the measured cell, the relaxed fractional coordinates put every atom within 0.05 Å of its measured place."], "notes_on_the_results": {"notes": ["Relaxed Rb₂Cu₂TiS₄: space group P4_2/mcm, 18 atoms in the primitive cell, 22.20 Å³ per atom, 3.94 g/cm³", "Neighbours: Rb has 8 S at 3.42 Å [RbS₈ cube]. Cu has 4 S at 2.33 Å and 2 Ti at 2.76 Å [CuS₄ tetrahedron, angles 104 to 114°]. Ti has 4 S at 2.27 Å and 4 Cu at 2.76 Å [TiS₄ tetrahedron]. S has 1 Ti at 2.27 Å, 2 Cu at 2.33 Å and 4 Rb at 3.42 Å. The shortest Rb–Rb distance is 3.75 Å, Rb–Cu 3.81 Å, Rb–Ti 3.85 Å and Cu–Cu 3.90 Å.", "Formation energy: −1.090 eV per atom, from bcc Rb (space group Im-3m), fcc Cu (space group Fm-3m), ω-Ti (space group P6/mmm; PBEsol puts this form 14 meV per atom lower than hcp Ti) and orthorhombic S₈ (space group Fddd).", "Magnetism: no moments survive from a start with parallel spins.", "Band gap (PBEsol): 1.60 eV, indirect, from M to Γ. The least direct gap is 1.83 eV, at Γ."]}, "run_times": {"this_calculation": ["PBEsol single point, 2 runs (18 atoms): 12 s (100 k-points) and 18 s (32 k-points, spin-polarised) on 4 vCPUs (AMD EPYC).", "PBEsol relaxation (18 atoms, 32 k-points, 5 steps): 12 s on 4 vCPUs (AMD EPYC).", "PBEsol single point with band energies, 3 runs (18 atoms, 32 k-points): from 7 s (bands at 6 k-points) to 14 s (bands at 25 k-points) on 4 vCPUs (AMD EPYC), summing to 30 s.", "Together these used 4.8 vCPU-minutes."]}}